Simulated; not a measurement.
{"formula": "Na2Ag2NpTe4", "space_group": "C2/m", "property": "Bader charges", "method": {"name": "r²SCAN+rVV10, with Bader's analysis of the density", "program": "our DFT code", "known_error": "In our tests on over 100 crystals, our DFT code's and VASP's mean charges of an element differed by 0.01 e in the median, and by about 0.3 e at most, in perchlorates, where our DFT code's match a calculation with all the electrons."}, "notes": ["Sites are numbered by element in the order of the structure's list, and are given only where an element's atoms differ by 0.05 e or more.", "A Bader charge is not an oxidation state: in a salt it's usually smaller, and in an alloy it also counts how the atoms share the space.", "Our own script averages the atoms' charges, and gives any maximum of the density on a bond between two like atoms of a non-metal or metalloid to those atoms.", "The values leave out spin–orbit coupling.", "The remaining notes are on the crystal's structure and ground state.", "A partly filled 5f shell has several states in r²SCAN, and a calculation can end in one that is up to 0.1 eV per atom above the lowest, with another gap and another ranking of the magnetic orders.", "The ground state's moments on neptunium are the spins alone, without the orbital moments that spin–orbit coupling brings. The real moments on neptunium, and their order, may be quite different, or they may vanish.", "r²SCAN+rVV10 can choose the wrong magnetic order, or give one to a crystal that really has none."], "caution": "The crystal's structure or ground state is in some doubt; see the notes after the results.", "values": {"mean_charges_e": {"Na": 0.86, "Ag": 0.05, "Np": 1.68, "Te": -0.88}, "charges_of_unlike_sites_e": {"Te1": -0.77, "Te2": -0.99}, "mean_basin_volumes_Å3": {"Na": 10.6, "Ag": 21.6, "Np": 21.9, "Te": 42.5}}, "structure": {"cell": {"a": 15.858, "b": 4.386, "c": 8.135, "beta": 115.06}, "sites": [["Na", "4i", 0.1317, 0, 0.5752], ["Ag", "4i", 0.3131, 0, 0.0063], ["Np", "2a", 0, 0, 0], ["Te", "4i", 0.2107, 0, 0.2311], ["Te", "4i", 0.5023, 0, 0.7367]], "relaxed_in": "r²SCAN+rVV10", "starting_structure": "a calculated one from the Alexandria database"}, "ground_state": {"method": "r²SCAN+rVV10", "program": "our DFT code", "energy_above_hull_meV_per_atom": 20, "magnetic_order": "antiferromagnetic"}, "notes_on_the_results": {"notes": ["The remaining notes are on the crystal's structure and ground state.", "Against the structure on which the magnetic orders were first compared, the lowest one's relaxation strains the crystal by up to 1.1% and shifts atoms by up to 0.05 Å.", "The ground state's band edges weren't searched for again with spin–orbit coupling, so its gap with that may be too wide.", "In r²SCAN+rVV10, a gap as narrow as this crystal's is often half the real one, or less."]}, "run_times": {"this_property": ["Our DFT code, r²SCAN+rVV10 single point with Bader charges (18 atoms, 96 k-points, spin-polarised): 5.6 min on 32 vCPUs (AMD EPYC)."]}}